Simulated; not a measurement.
{"formula": "Ga2Al4O8(O2)", "space_group": "Pnnm", "property": "electronic permittivity and Born charges", "method": {"name": "HSE06 perturbation theory, with the ions held, on the structure from r²SCAN", "program": "dft", "known_error": "In our tests of HSE06 on 19 crystals without moments, the electronic permittivity was typically 2% from the measured one, and at worst 35% too low."}, "notes": ["The indices and the reflectance, at normal incidence, hold well below the gap and above the vibrations, and the polarisability is by Clausius and Mossotti's relation. A single permittivity is a mean over directions, and the single index and the reflectance follow from the mean electronic permittivity. The principal indices are listed lowest first, and the birefringence is their spread.", "Tensors have x along a and y in the plane of a and b, and a Born tensor is that of the atom at its site's listed position, with a row for each direction of the field. An element's sites are numbered in the structure's order.", "The remaining notes are on the crystal's structure and ground state.", "The gap in r²SCAN is typically 20 to 30% too narrow, by our tests."], "caution": "Some of these results are doubtful; see the notes after them.", "values": {"electronic_permittivity": 2.73, "refractive_index": 1.65, "principal_refractive_indices": [1.621, 1.625, 1.706], "birefringence": 0.084, "reflectance_below_the_gap": 0.06, "electronic_polarisability_Å3_per_formula_unit": 16.8, "electronic_permittivity_tensor": [[2.64, 0, 0], [0, 2.91, 0], [0, 0, 2.63]], "born_charges_e": [{"site": "Ga", "mean": 2.76, "tensor": [[2.78, 0.33, 0], [0.15, 2.8, 0], [0, 0, 2.7]]}, {"site": "Al1", "mean": 3.04, "tensor": [[2.84, 0.12, 0], [0.12, 3.08, 0], [0, 0, 3.19]]}, {"site": "Al2", "mean": 2.68, "tensor": [[2.79, -0.39, 0], [0.07, 2.52, 0], [0, 0, 2.73]]}, {"site": "O1", "mean": -1.05, "tensor": [[-1.52, 0.09, 0], [0.1, -1.04, 0], [0, 0, -0.58]]}, {"site": "O2", "mean": -1.89, "tensor": [[-1.62, 0.28, 0], [0.35, -2.18, 0], [0, 0, -1.87]]}, {"site": "O3", "mean": -1.9, "tensor": [[-1.96, -0.53, 0], [-0.4, -1.79, 0], [0, 0, -1.96]]}, {"site": "O4", "mean": -1.82, "tensor": [[-1.65, -0.45, -0.31], [-0.39, -1.7, 0.35], [-0.26, 0.25, -2.1]]}]}, "structure": {"cell": {"a": 7.838, "b": 8.345, "c": 5.875}, "sites": [["Ga", "4g", 0.1984, 0.2794, 0], ["Al", "4e", 0, 0, 0.2493], ["Al", "4g", 0.2073, 0.7004, 0], ["O", "4g", 0.006, 0.5869, 0], ["O", "4g", 0.1019, 0.8844, 0], ["O", "4g", 0.3821, 0.4057, 0], ["O", "8h", 0.1757, 0.1609, 0.2556]], "relaxed_in": "r²SCAN", "starting_structure": "a calculated one from the Alexandria database"}, "ground_state": {"method": "r²SCAN", "program": "dft", "energy_above_hull_meV_per_atom": 111, "magnetic_order": "none"}, "notes_on_the_results": {"notes": ["The structure's stability wasn't tested in HSE06. In r²SCAN a vibration at Γ is imaginary, at 39i cm⁻¹."]}, "run_times": {"this_property": ["HSE06 single point (32 atoms, 8 k-points): 15 s on 16 vCPUs (AMD EPYC).", "HSE06 DFPT permittivity and Born charges with their ground state (32 atoms, 8 k-points, further k-points of its own for the field's response): 75 s on 16 vCPUs (AMD EPYC).", "Together these used 24 vCPU-minutes."]}}